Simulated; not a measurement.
{"formula": "HoCrO4Br", "space_group": "C2/m", "property": "refractive index and optical absorption", "method": {"name": "r²SCAN by independent particles, moved to HSE06's gap, without excitons, local fields, phonons or spin–orbit coupling", "program": "our DFT code", "known_error": "We have no test with 4f electrons held in the core, and in our tests on 54 other crystals with direct gaps over 1.2 eV, it missed the refractive index measured below the gap by 3% on average."}, "notes": ["The 4f electrons of Ho are held in the core, so every transition from or to them is missing, and the real crystal can absorb light below these onsets.", "The onsets share the error of HSE06's gap. In our tests on eight compounds of Cr, Fe, Co or Ni without moments, HSE06's gap was always wider than the measured one, by 0.5 to 2.3 eV, about as much as it lay above plain r²SCAN's.", "Coordinates of k are in the reciprocal axes of the conventional cell.", "The remaining notes are on the crystal's structure and ground state.", "Ho is calculated as trivalent, with its 4f electrons held in the core, so their moment and levels are left out. Its PAW file is pslibrary's, regenerated with an added f projector that was set by agreement with VASP."], "caution": "Some of these results are doubtful; see the notes after them.", "structure": {"cell": {"a": 10.083, "b": 7.032, "c": 6.644, "beta": 104.86}, "sites": [["Ho", "4i", 0.2348, 0, 0.1219], ["Cr", "4i", 0.3621, 0, 0.7327], ["Br", "4i", 0.0173, 0, 0.7539], ["O", "4i", 0.2916, 0, 0.4851], ["O", "4i", 0.4726, 0, 0.227], ["O", "8j", 0.1884, 0.3163, 0.1456]], "relaxed_in": "r²SCAN", "starting_structure": "a calculated one, made by putting other elements into a structure from the Materials Project or the Crystallography Open Database and relaxing it with the learned potential PET-OMat"}, "values": {"refractive_index_at_long_wavelengths": 2.24, "electronic_permittivity": 5.03, "refractive_index_at_589_nm": 2.43, "refractive_index_at_589_nm_by_polarisation": {"along b": 2.33, "at 3° from c": 2.4, "nearly perpendicular to the bc plane": 2.57}, "birefringence_at_long_wavelengths": 0.219, "birefringence_at_589_nm": 0.245, "abbe_number": null, "onset_of_direct_absorption_at_1_per_μm_eV": 1.51, "onset_above_band_gap_eV": 0.26, "onset_of_direct_absorption_at_10_per_μm_eV": 2.48, "direct_absorption_at_589_nm_per_μm": 0.94, "efficiency_of_an_ideal_solar_cell_0.5_μm_thick_by_direct_absorption_percent": 20.6}, "ground_state": {"method": "r²SCAN", "program": "our DFT code", "energy_above_hull_meV_per_atom": 7, "magnetic_order_without_4f_moments": "none"}, "notes_on_the_results": {"notes": ["Every transition is moved up by 0.72 eV, which makes the least direct gap 1.49 eV, as in HSE06. The band gap in HSE06 is 1.25 eV, and without phonons nothing is absorbed between the two.", "The transition across r²SCAN's least direct gap, at a point near k = (0.28, 0.43, 0), is weak: its Kane energy 2|p|²/m is 0.01 eV, as a mean over polarisations. No transition at that point up to 3.0 eV higher has a mean Kane energy of 1 eV.", "The polarisations' onsets lie close together: their spread, from where one reaches 1 per μm to where all do, is 0.06 eV.", "Up to 8 eV, the mean ε₂, smoothed by 0.1 eV, has peaks of 0.50 at 1.7 eV, 3.5 at 3.2 eV, 4.2 at 4.6 eV and 4.0 at 5.4 eV.", "Light of 589 nm lies above the direct gap, so the index there is the real part of a complex one, which we haven't tested and which can change fast with the wavelength. The mean index rises by 0.1477 from 656 to 486 nm, for an Abbe number of 9.7, which doesn't count, since the crystal absorbs at or near those wavelengths.", "Sunlight (AM1.5G) offers 37.6 mA/cm² above the band gap of 1.25 eV, of which a film 500 nm thick on a mirror, with no reflection at its front, absorbs 23.8 by direct transitions. With only the radiative loss of a perfect absorber with that gap, a film's efficiency would be 20.6%.", "The remaining notes are on the crystal's structure and ground state.", "At its size, the gap in r²SCAN is typically 20 to 40% too narrow, by our tests, and can be under half the real one."]}, "run_times": {"this_property": ["Our DFT code, HSE06 single point with band energies (14 atoms, 75 k-points, bands at 9 k-points): 5.5 min on 16 vCPUs (Intel Xeon).", "Our DFT code, r²SCAN single point with independent-particle optics (14 atoms, 144 k-points, 72-point k-mesh for the optics, 123 bands, k·p interpolation between the k-points): 2.1 min on 4 vCPUs (Intel Xeon).", "Our DFT code, r²SCAN single point with independent-particle optics (14 atoms, 144 k-points, 1 k-point for the optics, 40 empty bands): 59 s on 4 vCPUs (Intel Xeon).", "Together these used 1.7 vCPU-hours."]}}